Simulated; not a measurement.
{"property": "binding energies and charge levels of a defect pair", "host": "zinc-blende GaP", "formula": "GaP", "space_group": "F-43m", "defect": "O on a site of P next to Zn on a site of Ga", "symbol": "O_P–Zn_Ga", "method": "The defects' values and the gaps are calculated by DFT, and not measured. The main ones are the hybrid HSE06's, with r²SCAN's beside them where those were obtained. The program is the DFT code, a plane-wave PAW code, at 420 eV, with one mean-value k-point in each supercell. In every functional the cell is held at r²SCAN's lattice, and the host's sites and the distances between them are r²SCAN's. At each charge r²SCAN relaxed many starts in the small cell (sites, bonds made or broken, spins and random moves), and the best of those in the main cell. HSE06 then relaxed the best few at the charges that might be stable, with further starts where a carrier might settle on one atom. In the main cell the lowest states' energies add r²SCAN's change from that k-point to a 2×2×2 mesh. Charged cells have Kumagai and Oba's correction (Phys. Rev. B 89, 195205), by our own code, with the static permittivity. Band edges are the perfect crystal's in the same functional, a hybrid's from a coarse mesh plus r²SCAN's change to a fine one, and they aren't shifted to the measured gap. As a check of the size, r²SCAN's lowest structures were relaxed again in the large cell. There is no spin–orbit coupling, dispersion term or vibrational energy. Each run's spin is collinear and fixed. Open shells with no net spin were tried only on dangling bonds in a covalent crystal, or where some moments had turned over by themselves. Holes on separate anions were mostly tried only with parallel spins, so their net spin is undecided.", "known_error": "Against 60 measured levels of pairs, most of them in Si and none a deep one in an oxide, this method's HSE06 missed by 0.09 eV on average and by at most 0.42, so close levels or spins may be in the wrong order, and 14 of the 60 came out metastable or at or beyond a band's edge. Against 18 measured binding energies HSE06 missed by 0.21 eV on average and by at most 0.74, nearly always binding too strongly. Other functionals' values weren't checked against measurements. Levels in wide-gap oxides and nitrides are probably less sure, since they move with the share of exact exchange. The large cell moved about 95% of r²SCAN's levels and bindings by 0.09 eV or less, though it tends to move a layered host's further. Searching 61 defects again, with three times the random moves, found a lower state in HSE06 for 5 of them, by 0.2 to 0.5 eV, and at 7 of 183 stable charges.", "definitions": "The two parts are nearest neighbours of their kinds of site, and an interstitial lies beside its partner or on an atom beside it. A binding energy is the separate parts' energy less the pair's, so it's positive where they attract. At a fixed charge the parts share it in the cheapest way that their counted states allow, which may leave a hole (h⁺) or an electron (e⁻) to the crystal. At a given Fermi level each has its own stable charge, and electrons come and go at that level. A neutral defect is the lowest of its neutral state and its charged ones with their carriers given to the crystal, at the band's edge or self-trapped. Each charge has the lowest sites, shape and spin that were found for it, so a level may join states on unlike sites. Levels are thermodynamic. Stable charges, structures and unlabelled values are HSE06's. A level at or just beyond an edge is of a localised state, and may lie inside the real gap, above all where HSE06's is too narrow. Another functional's values are for the same charges, from its own valence band, and may lie outside its own gap. They're left out where no such state was obtained in it, or its lowest isn't counted. A state isn't counted if a carrier has over 30% of its weight spread on the far half of the atoms, so shallow, hydrogen-like levels are missing, and such a donor or acceptor shows as charged across the gap. Nor is one in which the host breaks down at an extreme charge, by joining its anions with more holes than the parts bring or by further atoms leaving their sites, though most that have a milder charge's shape do count, as do most pairs with v_O at +2. Such states weren't searched in full. A state's energy is its cell's less the perfect cell's, with its electrons exchanged at the valence band's top and no reservoir for its atoms. Its nearest atoms are in Å from its middle. An atom's moment is the spin in its share of the cell, which can be a neighbour's dangling bond's. A small v is a vacancy.", "notes_with_values_in_HSE06_unless_they_name_another_method": [], "band_gap_eV": {"HSE06": 2.24, "r2SCAN": 1.84}, "binding_energies": {"at_fixed_charge": [{"reaction": "O_P(+1) + Zn_Ga(-1) → O_P–Zn_Ga(0)", "binding_eV": {"HSE06": 0.91, "r2SCAN": 0.86, "r2SCAN_in_the_large_cell": 0.87}}, {"reaction": "O_P(-1) + Zn_Ga(-1) → O_P–Zn_Ga(-2)", "binding_eV": {"HSE06": -0.16, "r2SCAN": -0.18, "r2SCAN_in_the_large_cell": -0.18}}], "by_fermi_level_in_HSE06": [{"fermi_level": "the valence band's top", "reaction": "O_P(+1) + Zn_Ga(-1) → O_P–Zn_Ga(0)", "binding_eV": {"HSE06": 0.91}}, {"fermi_level": "mid-gap", "reaction": "O_P(+1) + Zn_Ga(-1) → O_P–Zn_Ga(0)", "binding_eV": {"HSE06": 0.91}}, {"fermi_level": "the conduction band's bottom", "reaction": "O_P(-1) + Zn_Ga(-1) → O_P–Zn_Ga(-2)", "binding_eV": {"HSE06": -0.16}}], "between_neutral_defects_in_HSE06": {"binding_eV": {"HSE06": 2.3}, "with_their_carriers_in_the_crystal": ["Zn_Ga(-1)"]}, "further_apart_in_r2SCAN": {"charge": 0, "about": "Some pairings beyond nearest neighbours, on the nearest pair's kinds of site, each relaxed once at its spin, with no search. A negative energy means that it's bound more strongly.", "pairings": [{"sites_apart_Å": 4.52, "energy_above_the_nearest_pair_eV": {"r2SCAN": 0.56}}]}}, "stable_charges_in_HSE06": [0, -2], "charge_transition_levels": [{"transition": "(0/-2)", "above_valence_band_eV": {"HSE06": 1.97, "r2SCAN": 1.65, "r2SCAN_in_the_large_cell": 1.65}, "below_conduction_band_in_HSE06_eV": 0.27}], "levels_of_metastable_charges_between": [{"transition": "(0/-1)", "above_valence_band_eV": {"HSE06": 2.02, "r2SCAN": 1.67}, "below_conduction_band_in_HSE06_eV": 0.21}, {"transition": "(-1/-2)", "above_valence_band_eV": {"HSE06": 1.91, "r2SCAN": 1.63}, "below_conduction_band_in_HSE06_eV": 0.32}], "parts_alone": {"O_P": {"stable_charges_in_HSE06": [1, 0, -1], "charge_transition_levels": [{"transition": "(+1/0)", "above_valence_band_eV": {"HSE06": 1.38, "r2SCAN": 1.05, "r2SCAN_in_the_large_cell": 1.05}, "below_conduction_band_in_HSE06_eV": 0.85}, {"transition": "(0/-1)", "above_valence_band_eV": {"HSE06": 1.48, "r2SCAN": 1.21, "r2SCAN_in_the_large_cell": 1.2}, "below_conduction_band_in_HSE06_eV": 0.76}]}, "Zn_Ga": {"stable_charges_in_HSE06": [-1], "charge_transition_levels": []}}, "states": [{"method": "HSE06, with r²SCAN's change to the finer mesh in its energy", "charge": 0, "stable_for_fermi_levels_eV": [0.0, 1.97], "net_spin_μB": 0, "structure": "One O lies 0.44 Å from a 4-fold site of P, with 3 Ga at 2.00 Å. One Zn lies 0.36 Å from a 4-fold site of Ga, with 3 P at 2.30 Å. Those two atoms are 3.16 Å apart.", "energy_eV": {"HSE06": 655.202}, "of_which_Kumagai_Oba_correction_eV": 0, "nearest_atoms": ["O -0.91 -0.91 0.91", "Zn 0.91 0.91 -0.91", "Ga -1.92 -1.92 -0.49", "Ga -1.92 0.49 1.92", "Ga 0.49 -1.92 1.92", "P 2.09 2.09 0.68", "P 2.09 -0.68 -2.09", "P -0.68 2.09 -2.09"]}, {"method": "HSE06, with r²SCAN's change to the finer mesh in its energy", "charge": -1, "stable_for_fermi_levels_eV": null, "net_spin_μB": 1, "structure": "One O lies 0.50 Å from a 4-fold site of P, with 2 Ga at 1.92 Å and 1 Zn at 2.14 Å. One Zn lies on a 4-fold site of Ga, with 1 O at 2.14 Å and 3 P at 2.38 to 2.40 Å. Those two atoms are 2.14 Å apart. Its largest moments, in μB, are 0.39 on Ga and 0.10 on O.", "energy_eV": {"HSE06": 657.225}, "of_which_Kumagai_Oba_correction_eV": 0.141}, {"method": "HSE06, with r²SCAN's change to the finer mesh in its energy", "charge": -2, "stable_for_fermi_levels_eV": [1.97, 2.24], "net_spin_μB": 0, "structure": "One Zn lies on a 4-fold site of Ga, with 1 O at 2.04 Å and 3 P at 2.35 to 2.43 Å. One O lies 0.82 Å from a 4-fold site of P, with 2 Ga at 1.86 to 1.93 Å and 1 Zn at 2.04 Å. Those two atoms are 2.04 Å apart. Of the host's other atoms, these have drawn together: Ga–Ga from 3.85 to 2.59 Å.", "energy_eV": {"HSE06": 659.138}, "of_which_Kumagai_Oba_correction_eV": 0.488, "nearest_atoms": ["Zn -0.80 0.38 0.50", "O 0.80 -0.38 -0.50", "Ga 1.69 0.42 -1.93", "Ga 1.05 -2.26 -0.10", "P 0.39 1.75 1.99", "P -2.33 1.69 -0.77", "P -2.29 -0.99 1.85", "Ga -0.81 -2.55 -1.88", "P 3.14 1.79 -0.72", "P 2.93 -1.08 1.82"], "next_state_found": {"method": "HSE06, with r²SCAN's change to the finer mesh in its energy", "higher_by_eV": {"HSE06": 0.08}, "net_spin_μB": 0, "structure": "One O lies 0.88 Å from a 4-fold site of P, with 2 Ga at 1.89 Å and 1 Zn at 2.08 Å. One Zn lies 0.32 Å from a 4-fold site of Ga, with 1 O at 2.08 Å and 3 P at 2.41 to 2.42 Å. Those two atoms are 2.08 Å apart."}}], "search": {"charges_tried": [-4, -3, -2, -1, 0, 1, 2], "r2SCAN_relaxations_in_the_small_cell": 439, "r2SCAN_relaxations_in_the_main_cell": 39, "HSE06_relaxations": 11}, "host_crystal": {"lattice": "relaxed in r²SCAN", "primitive_cell_Å": ["2.7255 -2.7255 0.0000", "-2.7255 0.0000 -2.7255", "2.7255 2.7255 0.0000"], "atoms_Å": ["Ga 0.0000 0.0000 0.0000", "P 1.3628 -1.3628 -1.3627"], "static_permittivity_in_r2SCAN_xx_yy_zz": [11.4, 11.4, 11.4], "supercells": {"small": {"atoms": 64, "nearest_image_Å": 10.9}, "main": {"atoms": 216, "nearest_image_Å": 16.4, "matrix": [[-3, -6, -3], [-3, 0, 3], [-3, 0, -3]], "k_point": [0.23, -0.23, -0.25]}, "large": {"atoms": 512, "nearest_image_Å": 21.8}}}, "run_times": ["search of many r²SCAN relaxations, four at a time, in the small cell, 11 runs (64 atoms): 777 to 1,908 s each on 16 vCPUs (AMD EPYC).", "r²SCAN relaxation, in the main cell, 41 runs: 4 to 20 s each on one H100.", "HSE06 band edges, in the primitive cell (2 atoms): 6 s on 32 vCPUs (AMD EPYC).", "r²SCAN band edges, in the primitive cell, 2 runs (2 atoms): 5 to 24 s each on 32 vCPUs (AMD EPYC).", "HSE06 relaxation, in the main cell, 12 runs: 10 to 35 s each on one H100.", "r²SCAN single point, in the main cell on 2×2×2 k-points, 17 runs: 7 to 13 s each on one H100.", "r²SCAN single point, in the main cell, 5 runs: 4 to 6 s each on one H100.", "r²SCAN relaxation, in the large cell, 3 runs: 11 to 19 s each on one H100."]}